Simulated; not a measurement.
{"formula": "Ba3O2Br", "space_group": "P2_1/m", "property": "band gap", "method": {"name": "HSE06, without phonons or spin–orbit coupling", "program": "dft", "known_error": "In our tests HSE06 closed several narrow gaps, of up to 0.3 eV, and an optical one of 0.75 eV. A zero can also be false where the real crystal has a lower symmetry."}, "notes": ["The calculation keeps the crystal's symmetry, so it could miss a gap that needs orbitals or charges to order, or atoms to pair."], "caution": "The crystal's structure or ground state is in some doubt; see the notes after the results.", "values": {"band_gap_eV": 0.0}, "structure": {"cell": {"a": 7.643, "b": 4.312, "c": 12.195, "beta": 96.25}, "sites": [["Ba", "2e", 0.1566, 0.25, 0.0948], ["Ba", "2e", 0.2571, 0.25, 0.7735], ["Ba", "2e", 0.8018, 0.25, 0.5229], ["O", "2e", 0.0166, 0.25, 0.8936], ["O", "2e", 0.1267, 0.25, 0.5801], ["Br", "2e", 0.4356, 0.25, 0.3312]], "relaxed_in": "r²SCAN+rVV10", "starting_structure": "a calculated one from the Alexandria database"}, "ground_state": {"method": "r²SCAN+rVV10", "program": "dft", "energy_above_hull_meV_per_atom": 47, "band_gap_eV": 0.0, "magnetic_order": "none"}, "notes_on_the_results": {"notes": ["The remaining notes are on the crystal's structure and ground state.", "No moments are counted, by the atomic spheres and the net moment, but the run that gives the ground state's energy is spin-polarised, which the real crystal may not be. Its spin density's absolute value adds up to 0.10 μB per atom. Other results here may be for a state without spin."]}, "run_times": {"this_property": ["HSE06 single point with band energies (12 atoms, 40 k-points, bands at 7 k-points): 34 s on 32 vCPUs (Intel Xeon)."]}}